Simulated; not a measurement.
{"material": "amorphous Si₀.₆Ca₀.₄O₁.₆ on Si₃Ge", "family": "amorphous insulators on silicon, germanium and other cubic channels", "design": {"channel": "Si3Ge", "host": "Si", "guest": "Ca", "share": 0.4, "nitrogen": 0}, "what": "one periodic stack of amorphous Si₀.₆Ca₀.₄O₁.₆ and Si₃Ge(001), with two interfaces", "formula": "Ca20Ge24O96Si94", "method": "A stack is periodic, with two abrupt interfaces on Si₃Ge(001), and has no native oxide, interlayer, hydrogen or fixed charge. The insulator has just enough extra anions to take the electrons of the faces' cut bonds. The channel is an unstrained, ordered cell of eight atoms, and not a random alloy. The insulator was melted and quenched between the faces by the learned potential PET-MAD, with every mass set to 25 u, under restraints that keep the channel whole, its back bonds free of anions, the anions apart and the film unpolarised. Then r²SCAN relaxed it for up to about eight steps at one k-point, with the channel's inner planes held, and lined up the two sides by the potentials at their atoms. The insulator's edges are medians over 6 cells of the glass alone, which PET-MAD quenched and r²SCAN relaxed. They are from PBE0 with 1/ε∞ of exact exchange, in one snapshot of PET-MAD's zero-point and 300 K vibrations. The channel's edges are HSE06's at r²SCAN's lattice, with the valence edge raised as spin–orbit coupling raises r²SCAN's. The code is our DFT code, but for the channel's lattice and spin–orbit shift and the glass's ε∞, which are VASP's.", "check_against_measurements": {"summary": "This method failed its check, against internal photoemission from one group on 12 channels and photoemission from seven groups on silicon. Between channels, a change in the insulator's conduction edge over the channel's valence edge was 0.68 eV off (root mean square), where 0.5 was allowed and predicting no change gives 0.70. A change of insulator was 0.69 eV off for electrons, against 0.64, and 0.87 for holes, against 0.92. Without silica, both were about twice as far off as predicting no change. Against internal photoemission, the conduction edges of insulators other than silica lay 0.5 eV too low on silicon, on average, and 0.5 eV too high on germanium. Barriers for holes were 0.7 eV too high on average, and Al₂O₃'s and HfO₂'s on silicon 0.9 to 2.3 eV too high. Nine of the alloy channels weren't compared, SiGe among them. The channel's gap, which the barrier for electrons subtracts, is unchecked, as are the density, the permittivity and the bonds.", "properties": {}}, "caveats": ["The potential feels no long-range field, and it sets where the ions near the interface end up, and so the interface's dipole. Melting eight pairs again in r²SCAN moved their mean barriers by up to 0.7 eV, and the standard errors leave that out.", "A stack has a gap if r²SCAN gives it over 0.3 eV at its one k-point. The others are averaged in, and the mean is unsound if they are the majority.", "By our own rule, a cell is partly crystallised if its cations' strongest Bragg peak is over half a perfect crystal's. Glassy ones have 0.15 to 0.4 of it, and some lie between.", "The hybrid's gaps of these glasses can miss those of real films by about 2 eV either way. Silica's is 9.9 eV against a measured 8.9 (Afanas'ev and Stesmans, 2000)."], "against_photoemission": "This very pair wasn't compared. In the check's Si₀.₆Hf₀.₄O₂ on Si, the insulator's conduction edge over the channel's valence edge is 0.28 eV above one group's measured value, and the barrier for holes is 1.22 eV above one group's measured value. In the check's SiO₂ on Si, the insulator's conduction edge over the channel's valence edge is 0.11 eV below the median of 3 series of measurements (whose values span 0.2 eV), and the barrier for holes is 1.13 eV above the median of 5 series of measurements (whose values span 0.5 eV). This design may miss by another amount.", "this_stack": {"electron_barrier_ev": 3.182, "hole_barrier_ev": 3.788, "r2scan_gap_at_one_k_point_ev": 0.503}, "mean_of_all_stacks": {"electron_barrier_ev": 2.541, "hole_barrier_ev": 4.429, "percent_with_a_gap": 90.0}, "partly_crystallised": false, "strongest_bragg_peak_of_the_cations": 0.143, "mean_atom_of_the_channel_faces": {"bonds_to_insulator_anions": 1.938, "bonds_to_insulator_cations": 0.0, "bonds_along_the_face": 0.0, "share_with_under_four_bonds": 0.062}, "largest_force_left_ev_angstrom": 0.386, "quench_ps": 13.8, "structure_from_learned_potential": {"lattice_angstrom": [[10.99, 0.0, 0.0], [0.0, 10.99, 0.0], [0.0, 0.0, 33.789]], "sites_fractional": [["Si", 0.9783, 0.9812, 0.413], ["Si", 0.2795, 0.2202, 0.4073], ["Si", 0.0245, 0.5395, 0.4069], ["Si", 0.2259, 0.7429, 0.4056], ["Si", 0.5434, 0.031, 0.4061], ["Si", 0.7536, 0.2257, 0.409], ["Si", 0.4499, 0.4538, 0.4146], ["Si", 0.7677, 0.763, 0.4104], ["Ge", 0.1256, 0.3621, 0.3737], ["Si", 0.3989, 0.1225, 0.3615], ["Ge", 0.1161, 0.8794, 0.3665], ["Si", 0.3695, 0.617, 0.3713], ["Ge", 0.6235, 0.3731, 0.3743], ["Si", 0.8834, 0.1208, 0.3666], ["Ge", 0.6268, 0.867, 0.3684], ["Si", 0.8796, 0.6332, 0.3662], ["Si", 0.0015, 0.2508, 0.3269], ["Ge", 0.2536, 0.0005, 0.3256], ["Si", 0.9985, 0.7533, 0.324], ["Ge", 0.2466, 0.4941, 0.3276], ["Si", 0.5095, 0.2587, 0.3245], ["Ge", 0.7511, 0.9983, 0.3258], ["Si", 0.4951, 0.7437, 0.3281], ["Ge", 0.7494, 0.5003, 0.3284], ["Si", 0.1236, 0.1264, 0.2846], ["Si", 0.3764, 0.3736, 0.2846], ["Si", 0.1236, 0.6264, 0.2846], ["Si", 0.3764, 0.8736, 0.2846], ["Si", 0.6236, 0.1264, 0.2846], ["Si", 0.8764, 0.3736, 0.2846], ["Si", 0.6236, 0.6264, 0.2846], ["Si", 0.8764, 0.8736, 0.2846], ["Si", 0.9986, 0.0014, 0.2448], ["Si", 0.2514, 0.2486, 0.2448], ["Si", 0.9986, 0.5014, 0.2448], ["Si", 0.2514, 0.7486, 0.2448], ["Si", 0.4986, 0.0014, 0.2448], ["Si", 0.7514, 0.2486, 0.2448], ["Si", 0.4986, 0.5014, 0.2448], ["Si", 0.7514, 0.7486, 0.2448], ["Ge", 0.1236, 0.3736, 0.2042], ["Si", 0.3764, 0.1264, 0.2042], ["Ge", 0.1236, 0.8736, 0.2042], ["Si", 0.3764, 0.6264, 0.2042], ["Ge", 0.6236, 0.3736, 0.2042], ["Si", 0.8764, 0.1264, 0.2042], ["Ge", 0.6236, 0.8736, 0.2042], ["Si", 0.8764, 0.6264, 0.2042], ["Si", 0.9986, 0.2486, 0.1626], ["Ge", 0.2514, 0.0014, 0.1626], ["Si", 0.9986, 0.7486, 0.1626], ["Ge", 0.2514, 0.5014, 0.1626], ["Si", 0.4986, 0.2486, 0.1626], ["Ge", 0.7514, 0.0014, 0.1626], ["Si", 0.4986, 0.7486, 0.1626], ["Ge", 0.7514, 0.5014, 0.1626], ["Si", 0.1236, 0.1264, 0.122], ["Si", 0.3764, 0.3736, 0.122], ["Si", 0.1236, 0.6264, 0.122], ["Si", 0.3764, 0.8736, 0.122], ["Si", 0.6236, 0.1264, 0.122], ["Si", 0.8764, 0.3736, 0.122], ["Si", 0.6236, 0.6264, 0.122], ["Si", 0.8764, 0.8736, 0.122], ["Si", 0.0003, 0.9981, 0.0794], ["Si", 0.2579, 0.239, 0.0823], ["Si", 0.0025, 0.4969, 0.0855], ["Si", 0.249, 0.7547, 0.0849], ["Si", 0.5019, 0.0035, 0.0797], ["Si", 0.7472, 0.2504, 0.0798], ["Si", 0.5023, 0.5017, 0.0838], ["Si", 0.7546, 0.7495, 0.082], ["Ge", 0.118, 0.359, 0.0473], ["Si", 0.3849, 0.1323, 0.0364], ["Ge", 0.141, 0.8775, 0.0395], ["Si", 0.3811, 0.6364, 0.0487], ["Ge", 0.6181, 0.383, 0.039], ["Si", 0.8735, 0.1231, 0.0384], ["Ge", 0.6183, 0.8589, 0.0393], ["Si", 0.8972, 0.6332, 0.0462], ["Si", 0.9806, 0.2702, 0.002], ["Ge", 0.2895, 0.978, 0.9935], ["Si", 0.0513, 0.7142, 0.0046], ["Ge", 0.2493, 0.5016, 0.0167], ["Si", 0.4588, 0.3041, 0.997], ["Ge", 0.7291, 0.0047, 0.999], ["Si", 0.4812, 0.742, 0.998], ["Ge", 0.7818, 0.5017, 0.0055], ["O", 0.2557, 0.6271, 0.8468], ["O", 0.9293, 0.8664, 0.8991], ["O", 0.355, 0.4076, 0.9879], ["Si", 0.7268, 0.0465, 0.8141], ["Si", 0.0364, 0.305, 0.5853], ["O", 0.2582, 0.1041, 0.4387], ["O", 0.4559, 0.5273, 0.6012], ["O", 0.4689, 0.9895, 0.4455], ["O", 0.041, 0.3644, 0.4913], ["Si", 0.8102, 0.7833, 0.5785], ["O", 0.0475, 0.5856, 0.5254], ["O", 0.841, 0.2762, 0.446], ["O", 0.1384, 0.3921, 0.5606], ["O", 0.3905, 0.8482, 0.9813], ["O", 0.9349, 0.4075, 0.9176], ["O", 0.1886, 0.5627, 0.6732], ["O", 0.3861, 0.9955, 0.8275], ["Si", 0.0195, 0.7713, 0.9209], ["Ca", 0.9687, 0.1128, 0.7388], ["O", 0.8025, 0.9977, 0.6789], ["Si", 0.0863, 0.1487, 0.849], ["Si", 0.4134, 0.0042, 0.5953], ["O", 0.8868, 0.7761, 0.6707], ["O", 0.1626, 0.135, 0.7047], ["O", 0.9429, 0.819, 0.8225], ["O", 0.1492, 0.4202, 0.7965], ["Ca", 0.063, 0.5827, 0.834], ["O", 0.4394, 0.5958, 0.8898], ["Si", 0.5262, 0.4314, 0.5751], ["Ca", 0.3468, 0.43, 0.7836], ["Si", 0.0227, 0.3446, 0.7916], ["Si", 0.6161, 0.1802, 0.932], ["O", 0.9143, 0.5714, 0.7065], ["Si", 0.7764, 0.3639, 0.5505], ["O", 0.2541, 0.0293, 0.9476], ["Si", 0.5541, 0.2321, 0.8538], ["Si", 0.4829, 0.8868, 0.8135], ["O", 0.0279, 0.2255, 0.8844], ["O", 0.5231, 0.2788, 0.9548], ["O", 0.2809, 0.8443, 0.4366], ["O", 0.6718, 0.4614, 0.5639], ["O", 0.7702, 0.5365, 0.8826], ["O", 0.8105, 0.4147, 0.5064], ["Si", 0.9905, 0.8089, 0.7754], ["Si", 0.4037, 0.5185, 0.5026], ["Si", 0.0664, 0.6991, 0.5573], ["O", 0.0261, 0.9491, 0.6468], ["Si", 0.9063, 0.3855, 0.471], ["O", 0.4638, 0.8453, 0.7686], ["O", 0.4368, 0.2315, 0.8225], ["O", 0.4191, 0.0675, 0.6402], ["O", 0.7974, 0.8215, 0.5326], ["Ca", 0.1543, 0.1057, 0.6341], ["O", 0.1494, 0.6097, 0.9877], ["O", 0.0782, 0.3267, 0.6308], ["Ca", 0.8093, 0.93, 0.4808], ["Si", 0.2845, 0.1749, 0.7277], ["O", 0.1743, 0.4037, 0.9149], ["O", 0.8182, 0.9022, 0.6077], ["O", 0.6037, 0.1178, 0.6929], ["Si", 0.7333, 0.1316, 0.6697], ["Si", 0.9369, 0.9249, 0.8554], ["O", 0.3316, 0.3094, 0.7299], ["O", 0.6249, 0.0663, 0.9646], ["O", 0.6914, 0.6959, 0.7115], ["O", 0.5286, 0.0727, 0.5717], ["O", 0.059, 0.9304, 0.7618], ["O", 0.3853, 0.0653, 0.7157], ["O", 0.7915, 0.5645, 0.957], ["Ca", 0.7995, 0.3344, 0.8642], ["Ca", 0.6769, 0.9064, 0.7328], ["O", 0.0469, 0.2421, 0.9607], ["O", 0.5871, 0.3644, 0.8667], ["O", 0.4437, 0.7897, 0.8471], ["O", 0.1272, 0.6393, 0.4233], ["O", 0.8264, 0.2257, 0.6875], ["Ca", 0.5923, 0.5102, 0.9166], ["O", 0.5326, 0.2984, 0.5966], ["O", 0.1756, 0.6615, 0.5881], ["O", 0.9437, 0.7118, 0.5851], ["Ca", 0.1037, 0.5308, 0.7372], ["O", 0.9965, 0.3324, 0.7446], ["O", 0.9948, 0.0152, 0.459], ["O", 0.5332, 0.8948, 0.6836], ["O", 0.6701, 0.1775, 0.828], ["O", 0.4421, 0.6509, 0.5178], ["O", 0.8988, 0.3638, 0.5774], ["O", 0.7023, 0.1459, 0.623], ["Ca", 0.2561, 0.4866, 0.6156], ["O", 0.8667, 0.8774, 0.4166], ["O", 0.4597, 0.4137, 0.5317], ["Si", 0.8686, 0.5392, 0.9162], ["Ca", 0.6585, 0.6633, 0.5191], ["Si", 0.8371, 0.6942, 0.7093], ["Ca", 0.0947, 0.7429, 0.6473], ["Si", 0.2967, 0.6425, 0.6957], ["O", 0.7217, 0.7394, 0.4548], ["O", 0.7418, 0.2375, 0.9218], ["O", 0.0641, 0.0034, 0.8549], ["O", 0.3027, 0.9647, 0.5022], ["O", 0.4683, 0.5807, 0.8075], ["O", 0.1045, 0.8241, 0.5369], ["O", 0.4392, 0.8605, 0.5944], ["O", 0.929, 0.4151, 0.8195], ["Si", 0.1227, 0.461, 0.5179], ["Si", 0.4035, 0.6403, 0.8458], ["O", 0.0325, 0.1981, 0.8073], ["O", 0.9817, 0.7783, 0.9676], ["O", 0.8684, 0.7854, 0.7478], ["O", 0.1604, 0.7848, 0.9122], ["O", 0.7127, 0.229, 0.5509], ["Si", 0.0578, 0.3241, 0.9198], ["Ca", 0.1291, 0.0282, 0.5302], ["O", 0.6953, 0.7005, 0.5882], ["O", 0.3035, 0.5949, 0.7416], ["O", 0.5346, 0.1399, 0.8922], ["O", 0.2665, 0.1242, 0.7751], ["O", 0.2753, 0.0319, 0.582], ["O", 0.6572, 0.1172, 0.4251], ["Ca", 0.5424, 0.7273, 0.6343], ["Ca", 0.942, 0.3805, 0.6806], ["Si", 0.4853, 0.0308, 0.6815], ["O", 0.4327, 0.6311, 0.6799], ["O", 0.0487, 0.1657, 0.5736], ["Ca", 0.3179, 0.7967, 0.5445], ["O", 0.5402, 0.6454, 0.9701], ["O", 0.234, 0.1537, 0.8519], ["O", 0.6202, 0.9417, 0.8169], ["O", 0.9829, 0.6325, 0.9065], ["Ca", 0.2591, 0.9027, 0.7431], ["O", 0.3639, 0.3337, 0.4243], ["Ca", 0.5115, 0.6528, 0.744], ["Si", 0.6169, 0.1813, 0.5856], ["Si", 0.3326, 0.129, 0.8171], ["O", 0.8259, 0.0176, 0.8491], ["Ca", 0.2808, 0.9355, 0.8917], ["O", 0.7852, 0.0463, 0.7712], ["Ca", 0.2529, 0.5867, 0.9156], ["Si", 0.8865, 0.9118, 0.6499], ["O", 0.4716, 0.5049, 0.4592], ["O", 0.256, 0.4924, 0.4999], ["Si", 0.3239, 0.9759, 0.4564], ["O", 0.8805, 0.375, 0.9992], ["O", 0.24, 0.7805, 0.6928], ["O", 0.93, 0.5016, 0.4429], ["O", 0.0698, 0.6873, 0.7764]]}, "structure_after_r2scan": {"lattice_angstrom": [[10.99, 0.0, 0.0], [0.0, 10.99, 0.0], [0.0, 0.0, 33.789]], "sites_fractional": [["Si", 0.9776, 0.9831, 0.4094], ["Si", 0.278, 0.2253, 0.4043], ["Si", 0.022, 0.5379, 0.4047], ["Si", 0.222, 0.7434, 0.4034], ["Si", 0.5367, 0.0322, 0.4043], ["Si", 0.7471, 0.2268, 0.4066], ["Si", 0.4469, 0.4591, 0.4127], ["Si", 0.7717, 0.7614, 0.4079], ["Ge", 0.1224, 0.3611, 0.3733], ["Si", 0.3965, 0.1244, 0.3597], ["Ge", 0.1149, 0.8803, 0.3644], ["Si", 0.3677, 0.6186, 0.3704], ["Ge", 0.6218, 0.378, 0.3741], ["Si", 0.8787, 0.1219, 0.3656], ["Ge", 0.6237, 0.8663, 0.3691], ["Si", 0.8805, 0.6324, 0.3638], ["Si", 0.9995, 0.2497, 0.3262], ["Ge", 0.2535, 0.0008, 0.3245], ["Si", 0.9988, 0.7531, 0.3225], ["Ge", 0.2453, 0.4938, 0.3272], ["Si", 0.5102, 0.26, 0.3239], ["Ge", 0.7489, 0.996, 0.3254], ["Si", 0.4948, 0.7437, 0.3275], ["Ge", 0.7489, 0.5003, 0.3272], ["Si", 0.1236, 0.1264, 0.2846], ["Si", 0.3764, 0.3736, 0.2846], ["Si", 0.1236, 0.6264, 0.2846], ["Si", 0.3764, 0.8736, 0.2846], ["Si", 0.6236, 0.1264, 0.2846], ["Si", 0.8764, 0.3736, 0.2846], ["Si", 0.6236, 0.6264, 0.2846], ["Si", 0.8764, 0.8736, 0.2846], ["Si", 0.9986, 0.0014, 0.2448], ["Si", 0.2514, 0.2486, 0.2448], ["Si", 0.9986, 0.5014, 0.2448], ["Si", 0.2514, 0.7486, 0.2448], ["Si", 0.4986, 0.0014, 0.2448], ["Si", 0.7514, 0.2486, 0.2448], ["Si", 0.4986, 0.5014, 0.2448], ["Si", 0.7514, 0.7486, 0.2448], ["Ge", 0.1236, 0.3736, 0.2042], ["Si", 0.3764, 0.1264, 0.2042], ["Ge", 0.1236, 0.8736, 0.2042], ["Si", 0.3764, 0.6264, 0.2042], ["Ge", 0.6236, 0.3736, 0.2042], ["Si", 0.8764, 0.1264, 0.2042], ["Ge", 0.6236, 0.8736, 0.2042], ["Si", 0.8764, 0.6264, 0.2042], ["Si", 0.9986, 0.2486, 0.1626], ["Ge", 0.2514, 0.0014, 0.1626], ["Si", 0.9986, 0.7486, 0.1626], ["Ge", 0.2514, 0.5014, 0.1626], ["Si", 0.4986, 0.2486, 0.1626], ["Ge", 0.7514, 0.0014, 0.1626], ["Si", 0.4986, 0.7486, 0.1626], ["Ge", 0.7514, 0.5014, 0.1626], ["Si", 0.1236, 0.1264, 0.122], ["Si", 0.3764, 0.3736, 0.122], ["Si", 0.1236, 0.6264, 0.122], ["Si", 0.3764, 0.8736, 0.122], ["Si", 0.6236, 0.1264, 0.122], ["Si", 0.8764, 0.3736, 0.122], ["Si", 0.6236, 0.6264, 0.122], ["Si", 0.8764, 0.8736, 0.122], ["Si", 0.9984, 0.9981, 0.0791], ["Si", 0.2543, 0.2412, 0.0818], ["Si", 0.0001, 0.4983, 0.0847], ["Si", 0.2464, 0.7558, 0.0845], ["Si", 0.5003, 0.0049, 0.0791], ["Si", 0.7447, 0.2524, 0.0793], ["Si", 0.5001, 0.5028, 0.0836], ["Si", 0.7542, 0.7505, 0.0814], ["Ge", 0.1147, 0.3608, 0.0454], ["Si", 0.3785, 0.1318, 0.0355], ["Ge", 0.1335, 0.8742, 0.0383], ["Si", 0.3766, 0.6355, 0.0482], ["Ge", 0.6133, 0.3843, 0.0376], ["Si", 0.8742, 0.1272, 0.0373], ["Ge", 0.6134, 0.8549, 0.0381], ["Si", 0.8931, 0.6317, 0.0439], ["Si", 0.9764, 0.2754, 0.9993], ["Ge", 0.2803, 0.9771, 0.9935], ["Si", 0.0462, 0.7118, 0.0016], ["Ge", 0.2466, 0.5027, 0.0148], ["Si", 0.4529, 0.3022, 0.9964], ["Ge", 0.7113, 0.0164, 0.0023], ["Si", 0.47, 0.7418, 0.9967], ["Ge", 0.7755, 0.5009, 0.0044], ["O", 0.2415, 0.6058, 0.8391], ["O", 0.9055, 0.8607, 0.8959], ["O", 0.3496, 0.406, 0.9855], ["Si", 0.6964, 0.0453, 0.8117], ["Si", 0.0172, 0.3137, 0.5831], ["O", 0.2534, 0.11, 0.4355], ["O", 0.4459, 0.5472, 0.5971], ["O", 0.4597, 0.9888, 0.443], ["O", 0.0294, 0.3658, 0.4912], ["Si", 0.7879, 0.7852, 0.5766], ["O", 0.0294, 0.5925, 0.5224], ["O", 0.8378, 0.2756, 0.4428], ["O", 0.1212, 0.4075, 0.5613], ["O", 0.3826, 0.8504, 0.9805], ["O", 0.9098, 0.4052, 0.9136], ["O", 0.1553, 0.5724, 0.669], ["O", 0.351, 0.9884, 0.8215], ["Si", 0.0011, 0.7671, 0.9163], ["Ca", 0.9381, 0.1111, 0.7353], ["O", 0.7669, 0.995, 0.6762], ["Si", 0.0549, 0.1441, 0.8456], ["Si", 0.3895, 0.0127, 0.5933], ["O", 0.8616, 0.7785, 0.6671], ["O", 0.1349, 0.1361, 0.7021], ["O", 0.9043, 0.818, 0.8184], ["O", 0.1184, 0.417, 0.7917], ["Ca", 0.0416, 0.5734, 0.8317], ["O", 0.4217, 0.5941, 0.8851], ["Si", 0.5131, 0.4464, 0.5722], ["Ca", 0.3152, 0.4356, 0.7822], ["Si", 0.992, 0.3419, 0.7878], ["Si", 0.6012, 0.1741, 0.9297], ["O", 0.8831, 0.5707, 0.7016], ["Si", 0.7585, 0.3704, 0.5469], ["O", 0.2365, 0.0214, 0.9472], ["Si", 0.5265, 0.2272, 0.8531], ["Si", 0.4529, 0.8832, 0.8087], ["O", 0.9988, 0.2195, 0.8815], ["O", 0.5147, 0.2741, 0.9537], ["O", 0.2719, 0.8454, 0.4351], ["O", 0.6566, 0.4727, 0.5586], ["O", 0.7438, 0.5356, 0.8808], ["O", 0.7965, 0.4133, 0.5024], ["Si", 0.9549, 0.8038, 0.7721], ["Si", 0.3861, 0.5273, 0.5001], ["Si", 0.0453, 0.7077, 0.5539], ["O", 0.9958, 0.9579, 0.6451], ["Si", 0.8975, 0.3854, 0.4687], ["O", 0.4383, 0.8415, 0.7636], ["O", 0.4085, 0.2241, 0.8222], ["O", 0.3871, 0.0736, 0.6385], ["O", 0.7776, 0.819, 0.5305], ["Ca", 0.1279, 0.1109, 0.6316], ["O", 0.1463, 0.6088, 0.9844], ["O", 0.0498, 0.3237, 0.6294], ["Ca", 0.9011, 0.8485, 0.4826], ["Si", 0.2548, 0.18, 0.7256], ["O", 0.1465, 0.406, 0.9033], ["O", 0.7939, 0.9066, 0.6047], ["O", 0.5729, 0.1237, 0.6904], ["Si", 0.7033, 0.1317, 0.6678], ["Si", 0.9039, 0.9205, 0.8523], ["O", 0.3013, 0.3149, 0.7273], ["O", 0.6172, 0.0615, 0.9629], ["O", 0.6596, 0.6971, 0.7032], ["O", 0.4971, 0.0923, 0.5702], ["O", 0.025, 0.9234, 0.7571], ["O", 0.3566, 0.0698, 0.7144], ["O", 0.7743, 0.5635, 0.9553], ["Ca", 0.7697, 0.3369, 0.8607], ["Ca", 0.6445, 0.904, 0.7309], ["O", 0.0406, 0.2523, 0.957], ["O", 0.5573, 0.3601, 0.8662], ["O", 0.4161, 0.7848, 0.8418], ["O", 0.1218, 0.641, 0.4215], ["O", 0.8003, 0.2209, 0.686], ["Ca", 0.5692, 0.51, 0.9159], ["O", 0.5177, 0.3168, 0.5959], ["O", 0.1605, 0.6822, 0.583], ["O", 0.9258, 0.7178, 0.5832], ["Ca", 0.0722, 0.5301, 0.7333], ["O", 0.9644, 0.3299, 0.741], ["O", 0.0121, 0.008, 0.455], ["O", 0.5031, 0.9004, 0.6809], ["O", 0.6407, 0.1769, 0.8253], ["O", 0.4188, 0.6621, 0.5144], ["O", 0.8802, 0.3723, 0.5743], ["O", 0.6757, 0.1501, 0.6211], ["Ca", 0.2507, 0.5088, 0.6141], ["O", 0.8721, 0.8741, 0.4144], ["O", 0.4413, 0.4246, 0.53], ["Si", 0.845, 0.5375, 0.9136], ["Ca", 0.6358, 0.6788, 0.514], ["Si", 0.8059, 0.6935, 0.7042], ["Ca", 0.0663, 0.7517, 0.6439], ["Si", 0.2635, 0.6499, 0.6923], ["O", 0.7394, 0.7205, 0.4523], ["O", 0.7252, 0.2279, 0.9161], ["O", 0.0298, 0.9996, 0.8496], ["O", 0.2893, 0.9714, 0.4992], ["O", 0.4542, 0.5778, 0.802], ["O", 0.0656, 0.8303, 0.5285], ["O", 0.4248, 0.8712, 0.5913], ["O", 0.9, 0.4132, 0.8159], ["Si", 0.1072, 0.4671, 0.5169], ["Si", 0.3872, 0.6336, 0.8406], ["O", 0.0036, 0.196, 0.8038], ["O", 0.9794, 0.7754, 0.9638], ["O", 0.8328, 0.7799, 0.7441], ["O", 0.1397, 0.7789, 0.9032], ["O", 0.6907, 0.2385, 0.5496], ["Si", 0.0343, 0.3246, 0.9144], ["Ca", 0.1178, 0.0469, 0.5245], ["O", 0.6749, 0.7022, 0.587], ["O", 0.2729, 0.5998, 0.7376], ["O", 0.5122, 0.1326, 0.8913], ["O", 0.2353, 0.1306, 0.7728], ["O", 0.2502, 0.0294, 0.5789], ["O", 0.6452, 0.1243, 0.4211], ["Ca", 0.5235, 0.7346, 0.6327], ["Ca", 0.9099, 0.3796, 0.677], ["Si", 0.4547, 0.0362, 0.6798], ["O", 0.3951, 0.6327, 0.6731], ["O", 0.0345, 0.1781, 0.5679], ["Ca", 0.2995, 0.8095, 0.5424], ["O", 0.5213, 0.6465, 0.9666], ["O", 0.2031, 0.1454, 0.8495], ["O", 0.5871, 0.943, 0.813], ["O", 0.9597, 0.6292, 0.9028], ["Ca", 0.2267, 0.9071, 0.7407], ["O", 0.3616, 0.3383, 0.4218], ["Ca", 0.4825, 0.6475, 0.7383], ["Si", 0.5934, 0.1942, 0.5839], ["Si", 0.3023, 0.1261, 0.8145], ["O", 0.7908, 0.0116, 0.8474], ["Ca", 0.2609, 0.9375, 0.8907], ["O", 0.7555, 0.0444, 0.7688], ["Ca", 0.2355, 0.5818, 0.9104], ["Si", 0.8574, 0.9157, 0.6475], ["O", 0.4596, 0.5131, 0.4577], ["O", 0.2388, 0.4973, 0.4974], ["Si", 0.3147, 0.9796, 0.4534], ["O", 0.8709, 0.374, 0.9946], ["O", 0.2106, 0.7887, 0.6896], ["O", 0.9271, 0.5008, 0.4407], ["O", 0.0337, 0.6818, 0.774]]}, "definitions": "The barrier for holes is the channel's valence edge less the insulator's, and that for electrons is the insulator's conduction edge less the channel's. By our own rule, the glass's valence edge passes over one filled level for every 20 anions, which in oxides usually puts it 0.2 to 0.7 eV under the highest, and with nitrogen can put it further. Its conduction edge passes over up to as many empty levels that are spread over fewer than ten atoms.", "run_times": ["r²SCAN and HSE06 on the channel's crystal in our DFT code (8 atoms): 120 s on 16 vCPUs (Intel Xeon).", "melt, quench and vibrations of the glass with PET-MAD, 6 runs (117 atoms): 1,856 to 2,880 s each on 4 vCPUs (AMD EPYC).", "r²SCAN relaxation of the glass in our DFT code, 6 runs (117 atoms): 149 to 402 s each on 16 vCPUs (AMD EPYC).", "levels of the glass in our DFT code, once with HSE06 and twice with dielectric-dependent PBE0, 6 runs (117 atoms): 276 to 575 s each on 16 vCPUs (AMD EPYC).", "melt and quench of the insulator on the channel with PET-MAD, 10 runs (234 atoms): 1,043 to 1,129 s each on 16 vCPUs (AMD EPYC).", "r²SCAN relaxation of the stack in our DFT code, 10 runs (234 atoms): 159 to 394 s each on 16 vCPUs (AMD EPYC, Intel Xeon)."]}